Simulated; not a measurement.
{"formula": "SrTeO3", "space_group": "Pnma", "property": "relaxed structure and formation energy", "method": {"name": "r²SCAN", "program": "our DFT code", "known_error": "On oxides and halides in our tests, it missed measured formation enthalpies by 0.07 eV per atom and volumes by 1% on average. Its competing phases and elements may have used any of our builds. Put on one zero, their energies agreed within 0.13 meV per atom in nine of ten, but about one magnetic run in fifty ended in another state."}, "notes": ["A learned potential took the relaxation's first steps, and DFT finished it. No distortion of lower symmetry was looked for, except any that an order of spins or orbitals brings, so the crystal may be unstable against one.", "The values with spin–orbit coupling rest on a further run, with no atom moved. All the others leave it out. In our tests on six compounds, our DFT code and VASP differed by 0.01 eV per atom on average in the coupling's effect on the formation energy.", "The hull is built from a list of measured and predicted phases of these elements, in the same method. Most of those were relaxed by a learned potential and then loosely by DFT, which in a few left the potential's cell as it was.", "A label such as O1 counts that element's sites, in the structure's order.", "The formation energy is relative to fcc Sr (ferromagnetic in r²SCAN, unlike the real metal; the moments lower that metal by about 8 meV per Sr atom), trigonal Te and O₂ molecules.", "The gap in r²SCAN is typically 20 to 30% too narrow, by our tests."], "values": {"formation_energy_eV_per_atom": -2.083, "energy_above_hull_meV_per_atom": 24, "cohesive_energy_eV_per_atom": 4.6, "band_gap_eV": 3.94, "gap_is_direct": false, "least_direct_gap_eV": 3.98, "density_g_per_cm3": 5.05, "volume_Å3_per_atom": 17.3, "magnetic_order": "none", "formation_energy_with_spin_orbit_eV_per_atom": -2.072, "band_gap_with_spin_orbit_eV": 3.9, "least_direct_gap_with_spin_orbit_eV": 3.96, "dimensions_of_bonding": 3, "is_polar": false, "nearest_neighbours_Å": {"Te–O": 1.87, "Sr–O": 2.5}, "neighbours": {"Sr": "6 O (2 at 2.50, 2 at 2.57 and 2 at 2.58 Å) [SrO₆ octahedron, angles 85 to 95°]", "Te": "3 O (1 at 1.87 and 2 at 1.88 Å) [TeO₃ trigonal pyramid]", "O1": "1 Te at 1.87 Å and 2 Sr at 2.57 Å", "O2": "1 Te at 1.88 Å and 2 Sr at 2.50 and 2.58 Å"}, "lowest_mixture_of_other_formulas": [{"formula": "Sr3Te4O11", "space_group": "P-1", "share_of_atoms": 0.72, "formation_energy_eV_per_atom": -1.963, "structure_is_from": "the Materials Project"}, {"formula": "Sr3TeO6", "space_group": "P-1", "share_of_atoms": 0.267, "formation_energy_eV_per_atom": -2.558, "structure_is_from": "the Materials Project"}, {"formula": "Te", "share_of_atoms": 0.013}], "energy_above_that_mixture_meV_per_atom": 13}, "measured": ["Measured on SrTeO3 (phase not stated): density 4.82 g/cm³.", "Measured on SrTeO3 (C2): volume 17.89 Å³/atom (295 K, diffraction)."], "structure": {"cell": {"a": 6.694, "b": 8.667, "c": 5.964}, "sites": [["Sr", "4a", 0, 0, 0], ["Te", "4c", 0.006, 0.25, 0.4866], ["O", "4c", 0.0823, 0.25, 0.7888], ["O", "8d", 0.1636, 0.089, 0.3694]], "relaxed_in": "r²SCAN", "before_relaxation": {"source": "a calculated one from the Open Quantum Materials Database", "space_group": "Pnma", "cell": {"a": 6.606, "b": 8.664, "c": 5.956}, "sites": [["Sr", "4a", 0, 0, 0], ["Te", "4c", 0.0018, 0.25, 0.488], ["O", "4c", 0.0878, 0.25, 0.7917], ["O", "8d", 0.1634, 0.0886, 0.3654]]}}, "notes_on_the_results": {"notes": ["Through its 6 O, Sr shares corners with 6 Sr (Sr–O–Sr 115 to 124°) and 6 Te. Through its 3 O, Te shares corners with 6 Sr.", "The crystal lies 24 meV per atom above another structure of this formula, one from the Materials Project in space group P2_1/c. That structure has a formation energy of −2.106 eV per atom and 17.2 Å³ per atom, and is listed with 20 atoms in its primitive cell. On its own mesh of k-points, that structure's gap is 4.1 eV in r²SCAN. The Materials Project or the COD lists a sample in that space group.", "No moments survive from a start with parallel spins.", "The band gap is indirect, from Γ to a point near k = (0, 0.33, 0.2). The least direct gap lies at a point near k = (0, 0.25, 0). Here k is in the reciprocal axes of the conventional cell."]}, "run_times": {"relaxation_and_ground_state": ["The learned potential PET-MAD, first guess at the structure, which DFT may not use (20 atoms): 12 s on 4 vCPUs (AMD EPYC).", "Our DFT code, r²SCAN single point, 3 runs (20 atoms): from 15 s (24 k-points) to 44 s (120 k-points) on 4 vCPUs (Intel Xeon), summing to 88 s.", "Our DFT code, r²SCAN relaxation (20 atoms, 36 k-points, 5 steps): 8 s on 16 vCPUs (AMD EPYC).", "Our DFT code, r²SCAN single point with band energies (20 atoms, 36 k-points, bands at 53 k-points): 11 s on 16 vCPUs (AMD EPYC).", "Our DFT code, r²SCAN single point with band energies (20 atoms, 36 k-points, bands at 23 k-points): 28 s on 4 vCPUs (Intel Xeon).", "Our DFT code, r²SCAN+SOC single point with band energies (20 atoms, 24 k-points, bands at 13 k-points): 16 s on 16 vCPUs (AMD EPYC).", "Together these used 18 vCPU-minutes."]}}